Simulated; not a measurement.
{"formula": "CuTi2O5", "space_group": "C2/c", "property": "surface energy and band edges", "of": {"face": "(1 0 2)", "termination": "Ti, with 2 O at 0.13 Å beneath it as cut"}, "method": {"name": "r²SCAN on a slab, with HSE06 for the band edges that are marked so", "program": "dft"}, "notes": ["The cut breaks 13.4 Ti–O (1.79 to 2.32 Å) and 6.7 Cu–O (1.98 to 2.28 Å) bonds per nm², for the two new faces together.", "The slab is bare and stoichiometric. A learned potential (PET-OMat) chose its cut and starting positions, from which r²SCAN relaxed it, with its middle held.", "The remaining notes are on the crystal's structure and ground state.", "r²SCAN can choose the wrong magnetic order, or give one to a crystal that really has none."], "caution": "Some of these results are doubtful; see the notes after them.", "structure": {"cell": {"a": 10.353, "b": 4.993, "c": 6.898, "beta": 108.91}, "sites": [["Cu", "4a", 0, 0, 0], ["Ti", "8f", 0.1349, 0.4805, 0.2239], ["O", "4e", 0, 0.1934, 0.25], ["O", "8f", 0.0813, 0.3493, 0.9429], ["O", "8f", 0.206, 0.1915, 0.6669]], "relaxed_in": "r²SCAN", "starting_structure": "a calculated one from the Open Quantum Materials Database", "slab": {"atoms": 192, "thickness_A": 17.0, "surface_cell": {"a": 4.99, "b": 23.85, "gamma": 90.0}}}, "values": {"surface_energy_J_per_m2": null, "ionisation_energy_eV": null, "electron_affinity_eV": null}, "ground_state": {"method": "r²SCAN", "program": "dft", "energy_above_hull_meV_per_atom": 62, "magnetic_order": "antiferromagnetic"}, "notes_on_the_results": {"notes": ["The slab, or the cell that it's set against, may not have kept the crystal's state of spins and orbitals, since the slab has under a quarter of that cell's gap. So its figures are unreliable, and none is given as a value.", "The remaining notes are on the crystal's structure and ground state.", "Without a U, the gap in r²SCAN of a compound with moments on an open d shell can be several times too narrow."], "on_the_method": {"known_error": "None applies, since it gives no value."}}, "run_times": {"this_property": ["The learned potential PET-OMat, first guess at the structure, which DFT may not use (16 atoms): 7 s on 4 vCPUs (AMD EPYC).", "The learned potential PET-OMat, screening and relaxations of candidate slabs, 5 runs: from 8 s (at most 96 atoms) to 11 min (at most 96 atoms, 14 faces) on 16 vCPUs, summing to 21 min.", "r²SCAN single point, 16 runs (spin-polarised): from 9 s (16 atoms, 75 k-points) to 22 min (192 atoms, 33 k-points, cell with vacuum) on 16 vCPUs, summing to 68 min.", "r²SCAN relaxation in a fixed cell, 6 runs (spin-polarised, cell with vacuum): from 63 s (48 atoms, 12 k-points, 6 steps) to 8.6 min (128 atoms, 16 k-points, 6 steps) on 16 vCPUs (AMD EPYC), summing to 27 min.", "r²SCAN relaxation in a fixed cell (192 atoms, 16 k-points, spin-polarised, cell with vacuum, 8 steps): 10 min on 32 vCPUs (AMD EPYC).", "r²SCAN single point with band energies, 3 runs (spin-polarised, cell with vacuum): from 5.5 min (80 atoms, 30 k-points, bands at 29 k-points) to 23 min (192 atoms, 33 k-points, bands at 14 k-points) on 16 vCPUs (AMD EPYC), summing to 40 min.", "r²SCAN single point with band energies (16 atoms, 50 k-points, bands at 1 k-point, spin-polarised): 18 s on 4 vCPUs (AMD EPYC).", "HSE06 single point with band energies (16 atoms, 50 k-points, bands at 5 k-points, spin-polarised): 55 s on 16 vCPUs (Intel Xeon).", "HSE06 single point, 3 runs (spin-polarised, cell with vacuum): from 2.8 min (48 atoms, 12 k-points) to 28 min (128 atoms, 5 k-points) on 16 vCPUs (AMD EPYC), summing to 52 min.", "Together these used 61 vCPU-hours.", "These runs were for 3 cuts of its faces together."]}}